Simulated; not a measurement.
{"formula": "CaMg5Sb4", "space_group": "P-3m1", "property": "band gap under pressure", "method": {"name": "r²SCAN+rVV10, from cells of slightly less and more volume with the shape and atoms relaxed, at 0 K", "program": "dft", "known_error": "In our tests of r²SCAN on nine mostly stiff crystals without moments, the gap's dE/d ln V was on average 1.0 eV from the measured one and its dE/dP 7 meV per GPa, though a soft crystal's error per GPa can be many times that."}, "notes": ["The slopes leave out spin–orbit coupling, which can change them.", "The remaining notes are on the crystal's structure and ground state.", "Without spin–orbit coupling, a narrow gap in r²SCAN+rVV10 of a compound of Sb, Te, Hg or Tl can be too wide as well as too narrow.", "With spin–orbit coupling a gap in r²SCAN+rVV10 is usually too narrow, so it needn't be nearer the real one than the gap without."], "caution": "Some of these results are doubtful; see the notes after them.", "structure": {"cell": {"a": 4.599, "c": 14.75}, "sites": [["Ca", "1a", 0, 0, 0], ["Mg", "1b", 0, 0, 0.5], ["Mg", "2d", "1/3", "2/3", 0.1907], ["Mg", "2d", "1/3", "2/3", 0.6769], ["Sb", "2d", "1/3", "2/3", 0.3889], ["Sb", "2d", "1/3", "2/3", 0.874]], "relaxed_in": "r²SCAN+rVV10", "starting_structure": "a calculated one, made by putting other elements into a structure from the Materials Project or the Crystallography Open Database and relaxing it with the learned potential PET-OMat"}, "values": {"gap_slope_with_pressure_meV_per_GPa": -10.0, "gap_slope_with_log_volume_eV": 0.46, "least_direct_gap_slope_with_log_volume_eV": -1.32, "hydrostatic_bulk_modulus_GPa": 45.9}, "ground_state": {"method": "r²SCAN+rVV10", "program": "dft", "energy_above_hull_meV_per_atom": 5, "band_gap_eV": 0.75, "band_gap_with_spin_orbit_eV": 0.61, "magnetic_order": "none"}, "notes_on_the_results": {"notes": ["With 2% less and more volume (steps of 0.02 in ln V), and the shape and atoms relaxed, the pressure changes by +0.96 and −0.88 GPa, which is a bulk modulus of 45.9 GPa. Each 1% of volume changes a by 0.31% and c by 0.38%.", "The r²SCAN+rVV10 gap changes by −11 meV when squeezed and by +7 meV when stretched, so dE/d ln V is 0.46 eV and dE/dP is −10.0 meV per GPa.", "The least direct gap changes by +26 meV when squeezed and by −27 meV when stretched, so its dE/d ln V is −1.32 eV and its dE/dP is 28.8 meV per GPa.", "A slope of under 1 eV in the volume is within the method's error, so even its sign is unsure."]}, "run_times": {"this_property": ["r²SCAN+rVV10 relaxation in a fixed cell, 5 runs (10 atoms, 192 k-points): from 7 s (1 step) to 14 s (3 steps) on 16 vCPUs (AMD EPYC), summing to 51 s.", "r²SCAN+rVV10 single point with band energies, 3 runs (10 atoms, 144 k-points, bands at 28 k-points): 14 to 15 s each on 4 vCPUs (AMD EPYC), summing to 44 s.", "Together these used 17 vCPU-minutes."]}}